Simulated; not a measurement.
{"series": "the passivants of one O vacancy (at O161, a vacancy of O) in a stack of Al₂O₃ on Al₀.₂₅Ga₀.₇₅N(0001), by the passivant", "what_changes": "the passivant", "about": "These values are gathered from the members' own records, and the series may have further members that aren't given here. A pair of members is compared in the methods that have both. The methods disagree on it if two put it in opposite orders, each by more than any stated margin, and it's otherwise too close to tell if one is within that margin. Signs are counted likewise. A percentage is null where the mean size is within the margin. Agreement between methods doesn't show that they're right.", "quantities": [{"quantity": "the binding energy against the free atoms or radicals, in eV, with the Fermi level at mid-gap in Al₀.₂₅Ga₀.₇₅N", "methods_and_checks": ["Plane-wave PAW DFT, with waves that fade out about a cutoff of 510 eV and end at 561, the one k-point (¼, ¼, ¼) and 0.01 eV of Gaussian smearing. The meta-GGA r²SCAN and the screened hybrid HSE06 each relaxed all the atoms, at a fixed lattice. The learned potential PET-MAD proposed the forms. Each defect is in its lowest held charge, and a group such as OH is whole unless a note says otherwise. A layer's band edges are calculated apart, in the same functional on a k-mesh, and lined up by the potential at its inner atoms. They are the bulk material's, and lack a thin layer's confinement, though a monolayer's are those of the lone sheet. A crystal's have r²SCAN's shift from spin–orbit coupling, which nothing else has, and a glass's lie in the tails of its bands. Against 10 measured activation energies of H₂'s reaction with dangling bonds and of the H's loss, with zero-point terms, HSE06 was 0.35 eV off on average (16% of their size). That missed our marks, but beat predicting no change between like cases. The others' mean misses were: HISS 0.36 eV (17%), r²SCAN 0.39 eV (18%). At the Si and Ge of a channel, its barriers counted from H₂ in the gas were on average 0.33 eV too low (21%), and its energies to free an H atom 0.48 eV too high (18%). Some of the measured barriers count from H₂ dissolved in the oxide, which could move that first error by 0.1 eV (6%) either way. Those are all in Si, SiGe, SiC or SiO₂, and no other material's, passivant's or step's energy was checked. r²SCAN's anharmonic X–H stretches were on average 2.6% from 12 measured ones, some of them on free surfaces. That failed our check, as it did no better between like cases than predicting no change. Against 10 measured levels of dangling bonds at Si and SiC under SiO₂, HSE06 was 0.58 eV off on average (28% of the gap). That failed our check, as it did no better between like cases than predicting no change. On Si its +1/0 levels were on average 0.31 eV too low (28%), and its 0/−1 levels 0.13 eV too high (12%). On SiC those of a C adatom over a second-layer C, which may not be the measured centre, were 2.01 eV too high (62%). On the hollow site, which was tried afterwards, its +1/0 level was 0.43 eV too low (13%), and its 0/−1 level 0.92 eV too high (28%). Against 46 measured levels of main-group defects in bulk crystals, placed in the middle of such stacks' channels, HSE06 gave a value for 43, and was 0.13 eV off on average (7% of the gap). That missed our marks, but beat predicting no change between like cases. Against 24 measured levels of transition metals placed likewise, HSE06 was 0.18 eV off on average (13% of the gap). That passed our check. Against 9 measured levels in insulators, which are less surely assigned, HSE06 gave a value for 7, and was 0.54 eV off on average (8% of the insulator's calculated gap), mostly too low. That missed our marks, but beat predicting no change between like cases. Against 36 measured valence offsets at insulators, HSE06 was 0.73 eV off on average (36% of their size), mostly too low. That missed our marks, but beat predicting no change between like cases. HSE06's isotropic hyperfine couplings were a median of 22% from 9 measured ones. That missed our marks, but beat predicting no change between like cases. For Al₂O₃ on Al₀.₂₅Ga₀.₇₅N(0001), the HSE06 barrier for holes from Al₀.₂₅Ga₀.₇₅N into amorphous Al₂O₃, at its (0001) face, is 0.77 eV (77%) under the median of 2 laboratories' measurements. For Al₂O₃ on Al₀.₂₅Ga₀.₇₅N(0001), the HSE06 barrier for electrons from Al₀.₂₅Ga₀.₇₅N into amorphous Al₂O₃, at its (0001) face, is 0.64 eV (30%) under one laboratory's measurement. On Al₂O₃ on Al₀.₂₅Ga₀.₇₅N(0001): The disorder of so small a cell leaves a built-in field of about 0.6 V/nm in the film, in HSE06, which shifts its levels with depth. The Al₂O₃ has partly ordered, following the crystal, with its O in five planes, so it is no true glass, though its band edges are taken as the glass's."], "members": [{"member": "2 F", "note": "At mid-gap HSE06 has the charge +2 when bare, and 0 with the passivant. Bare: In r²SCAN charge +2 lies 0.18 eV lower, by its relaxation alone, once the defect has moved to a site nearby, which isn't counted here.", "HSE06": 8.95, "HISS": 9.29, "r²SCAN": 9.95}, {"member": "2 H", "note": "At mid-gap HSE06 has the charge +2 when bare, and +2 with the passivant. In HSE06's charge +4 the passivant has left the vacancy's neighbours, and bonds only to O164 and O177. That charge's energies and levels are those of the open vacancy with the passivant beside it. In HSE06's charge +3 the passivant has left the vacancy's neighbours, and bonds only to O164 and O177. That charge's energies and levels are those of the open vacancy with the passivant beside it. Bare: In r²SCAN charge +2 lies 0.22 eV lower, by its relaxation alone, once the defect has moved to a site nearby, which isn't counted here. With the passivant: In HSE06's charge +4 and +3 the stack has rebonded well beyond the defect, and an atom over 5 Å away has moved by over 1 Å. Its energy and levels include that rearrangement.", "HSE06": 5.2, "HISS": 5.31, "r²SCAN": 5.33}, {"member": "Cl", "note": "At mid-gap HSE06 has the charge +2 when bare, and +1 with the passivant. Bare: In r²SCAN charge +2 lies 0.18 eV lower, by its relaxation alone, once the defect has moved to a site nearby, which isn't counted here.", "HSE06": 2.27, "HISS": 2.4, "r²SCAN": 2.68}, {"member": "F", "note": "At mid-gap HSE06 has the charge +2 when bare, and +1 with the passivant. Bare: In r²SCAN charge +2 lies 0.18 eV lower, by its relaxation alone, once the defect has moved to a site nearby, which isn't counted here.", "HSE06": 5.85, "HISS": 6.05, "r²SCAN": 6.36}, {"member": "H", "note": "At mid-gap HSE06 has the charge +2 when bare, and +1 with the passivant. In HSE06's charge +3 the passivant has left the vacancy's neighbours, and bonds only to O164. That charge's energies and levels are those of the open vacancy with the passivant beside it. In HSE06's charge +2 the passivant has left the vacancy's neighbours, and bonds only to O164. That charge's energies and levels are those of the open vacancy with the passivant beside it. Bare: In r²SCAN charge +2 lies 0.18 eV lower, by its relaxation alone, once the defect has moved to a site nearby, which isn't counted here. With the passivant: In r²SCAN charge +3 lies 0.15 eV lower, by its relaxation alone, once the defect has moved to a site nearby, which isn't counted here.", "HSE06": 2.91, "HISS": 2.98, "r²SCAN": 3.22}, {"member": "N", "note": "At mid-gap HSE06 has the charge +2 when bare, and 0 with the passivant. Bare: In r²SCAN charge +2 lies 0.22 eV lower, by its relaxation alone, once the defect has moved to a site nearby, which isn't counted here. With the passivant: In HSE06 the search found a lower electronic state for charge +3, whose energy is given without a relaxation of its own. With the passivant: In r²SCAN the search found a lower electronic state for charge +3, whose energy is given without a relaxation of its own. With the passivant: In HSE06 these atoms have left their sites in the clean stack, by up to 1.6 Å: in charge +5 and +4, O185. The energies and levels of such a charge include that rearrangement. With the passivant: In HSE06's charge +5 and +4 the stack has rebonded well beyond the defect, and an atom over 5 Å away has moved by over 1 Å. Its energy and levels include that rearrangement. With the passivant: In HSE06's charge +5 and +4 three anions have bonded to each other as N–N–O, with the added N between the nitride's own N132 and O232. So those energies and levels include oxidising an N of the nitride, and neither is nitrite.", "HSE06": 4.16, "HISS": 4.17, "r²SCAN": 4.72}, {"member": "NH", "note": "At mid-gap HSE06 has the charge +2 when bare, and 0 with the passivant. Bare: In r²SCAN charge +2 lies 0.22 eV lower, by its relaxation alone, once the defect has moved to a site nearby, which isn't counted here. With the passivant: In HSE06 these atoms have left their sites in the clean stack, by up to 1.6 Å: in charge +4, O232. The energies and levels of such a charge include that rearrangement. With the passivant: In HSE06's charge +4 the stack has rebonded well beyond the defect, and an atom over 5 Å away has moved by over 1 Å. Its energy and levels include that rearrangement. ", "HSE06": 4.95, "HISS": 5.04, "r²SCAN": 5.51}, {"member": "S", "note": "At mid-gap HSE06 has the charge +2 when bare, and 0 with the passivant. In HSE06's charge +6 the passivant has left the vacancy's neighbours, and bonds only to O164, O246 and O160. That charge's energies and levels are those of the open vacancy with the passivant beside it. In HSE06's charge +5 the passivant has left the vacancy's neighbours, and bonds only to O164 and O246. That charge's energies and levels are those of the open vacancy with the passivant beside it. Bare: In r²SCAN charge +2 lies 0.22 eV lower, by its relaxation alone, once the defect has moved to a site nearby, which isn't counted here. With the passivant: In HSE06 these atoms have left their sites in the clean stack, by up to 1.7 Å: in charge +4, +3 and +2, S286. The energies and levels of such a charge include that rearrangement. With the passivant: In HSE06's charge +6, +5, +4 and +3 the stack has rebonded well beyond the defect, and an atom over 5 Å away has moved by over 1 Å. Its energy and levels include that rearrangement. ", "HSE06": 2.61, "HISS": 2.65, "r²SCAN": 3.16}], "agreement": {"margin": 0.05, "all methods": {"on_each_member's_sign": {"agree": 8, "disagree": 0}, "on_each_pair's_order": {"agree": 27, "disagree": 1}}, "HISS against HSE06": {"on_each_member's_sign": {"agree": 8, "disagree": 0}, "on_each_pair's_order": {"agree": 28, "disagree": 0}, "mean_difference": 0.124, "mean_absolute_difference_as_percent_of_the_mean_size": 2.7, "mean_absolute_difference_in_changes_between_members_as_percent_of_their_mean_size": 4.7}, "r²SCAN against HSE06": {"on_each_member's_sign": {"agree": 8, "disagree": 0}, "on_each_pair's_order": {"agree": 27, "disagree": 1}, "mean_difference": 0.504, "mean_absolute_difference_as_percent_of_the_mean_size": 10.9, "mean_absolute_difference_in_changes_between_members_as_percent_of_their_mean_size": 11.1}}}, {"quantity": "the energy that passivation takes up, in eV, with atoms exchanged with their elements and the Fermi level at mid-gap in Al₀.₂₅Ga₀.₇₅N", "methods_and_checks": ["Plane-wave PAW DFT, with waves that fade out about a cutoff of 510 eV and end at 561, the one k-point (¼, ¼, ¼) and 0.01 eV of Gaussian smearing. The meta-GGA r²SCAN and the screened hybrid HSE06 each relaxed all the atoms, at a fixed lattice. The learned potential PET-MAD proposed the forms. Each defect is in its lowest held charge, and a group such as OH is whole unless a note says otherwise. A layer's band edges are calculated apart, in the same functional on a k-mesh, and lined up by the potential at its inner atoms. They are the bulk material's, and lack a thin layer's confinement, though a monolayer's are those of the lone sheet. A crystal's have r²SCAN's shift from spin–orbit coupling, which nothing else has, and a glass's lie in the tails of its bands. Against 10 measured activation energies of H₂'s reaction with dangling bonds and of the H's loss, with zero-point terms, HSE06 was 0.35 eV off on average (16% of their size). That missed our marks, but beat predicting no change between like cases. The others' mean misses were: HISS 0.36 eV (17%), r²SCAN 0.39 eV (18%). At the Si and Ge of a channel, its barriers counted from H₂ in the gas were on average 0.33 eV too low (21%), and its energies to free an H atom 0.48 eV too high (18%). Some of the measured barriers count from H₂ dissolved in the oxide, which could move that first error by 0.1 eV (6%) either way. Those are all in Si, SiGe, SiC or SiO₂, and no other material's, passivant's or step's energy was checked. r²SCAN's anharmonic X–H stretches were on average 2.6% from 12 measured ones, some of them on free surfaces. That failed our check, as it did no better between like cases than predicting no change. Against 10 measured levels of dangling bonds at Si and SiC under SiO₂, HSE06 was 0.58 eV off on average (28% of the gap). That failed our check, as it did no better between like cases than predicting no change. On Si its +1/0 levels were on average 0.31 eV too low (28%), and its 0/−1 levels 0.13 eV too high (12%). On SiC those of a C adatom over a second-layer C, which may not be the measured centre, were 2.01 eV too high (62%). On the hollow site, which was tried afterwards, its +1/0 level was 0.43 eV too low (13%), and its 0/−1 level 0.92 eV too high (28%). Against 46 measured levels of main-group defects in bulk crystals, placed in the middle of such stacks' channels, HSE06 gave a value for 43, and was 0.13 eV off on average (7% of the gap). That missed our marks, but beat predicting no change between like cases. Against 24 measured levels of transition metals placed likewise, HSE06 was 0.18 eV off on average (13% of the gap). That passed our check. Against 9 measured levels in insulators, which are less surely assigned, HSE06 gave a value for 7, and was 0.54 eV off on average (8% of the insulator's calculated gap), mostly too low. That missed our marks, but beat predicting no change between like cases. Against 36 measured valence offsets at insulators, HSE06 was 0.73 eV off on average (36% of their size), mostly too low. That missed our marks, but beat predicting no change between like cases. HSE06's isotropic hyperfine couplings were a median of 22% from 9 measured ones. That missed our marks, but beat predicting no change between like cases. For Al₂O₃ on Al₀.₂₅Ga₀.₇₅N(0001), the HSE06 barrier for holes from Al₀.₂₅Ga₀.₇₅N into amorphous Al₂O₃, at its (0001) face, is 0.77 eV (77%) under the median of 2 laboratories' measurements. For Al₂O₃ on Al₀.₂₅Ga₀.₇₅N(0001), the HSE06 barrier for electrons from Al₀.₂₅Ga₀.₇₅N into amorphous Al₂O₃, at its (0001) face, is 0.64 eV (30%) under one laboratory's measurement. On Al₂O₃ on Al₀.₂₅Ga₀.₇₅N(0001): The disorder of so small a cell leaves a built-in field of about 0.6 V/nm in the film, in HSE06, which shifts its levels with depth. The Al₂O₃ has partly ordered, following the crystal, with its O in five planes, so it is no true glass, though its band edges are taken as the glass's."], "members": [{"member": "2 F", "note": "At mid-gap HSE06 has the charge +2 when bare, and 0 with the passivant. Bare: In r²SCAN charge +2 lies 0.18 eV lower, by its relaxation alone, once the defect has moved to a site nearby, which isn't counted here.", "HSE06": -7.4, "HISS": -8.0, "r²SCAN": -8.24}, {"member": "2 H", "note": "At mid-gap HSE06 has the charge +2 when bare, and +2 with the passivant. In HSE06's charge +4 the passivant has left the vacancy's neighbours, and bonds only to O164 and O177. That charge's energies and levels are those of the open vacancy with the passivant beside it. In HSE06's charge +3 the passivant has left the vacancy's neighbours, and bonds only to O164 and O177. That charge's energies and levels are those of the open vacancy with the passivant beside it. Bare: In r²SCAN charge +2 lies 0.22 eV lower, by its relaxation alone, once the defect has moved to a site nearby, which isn't counted here. With the passivant: In HSE06's charge +4 and +3 the stack has rebonded well beyond the defect, and an atom over 5 Å away has moved by over 1 Å. Its energy and levels include that rearrangement.", "HSE06": -0.67, "HISS": -0.79, "r²SCAN": -0.66}, {"member": "2 N in place of 2 O beside it", "note": "At mid-gap HSE06 has the charge +2 when bare, and 0 with the passivant. Bare: In r²SCAN charge +2 lies 0.18 eV lower, by its relaxation alone, once the defect has moved to a site nearby, which isn't counted here.", "HSE06": 7.39, "HISS": 7.87, "r²SCAN": 7.0}, {"member": "Cl", "note": "At mid-gap HSE06 has the charge +2 when bare, and +1 with the passivant. Bare: In r²SCAN charge +2 lies 0.18 eV lower, by its relaxation alone, once the defect has moved to a site nearby, which isn't counted here.", "HSE06": -0.96, "HISS": -1.19, "r²SCAN": -1.38}, {"member": "F", "note": "At mid-gap HSE06 has the charge +2 when bare, and +1 with the passivant. Bare: In r²SCAN charge +2 lies 0.18 eV lower, by its relaxation alone, once the defect has moved to a site nearby, which isn't counted here.", "HSE06": -5.07, "HISS": -5.41, "r²SCAN": -5.5}, {"member": "H", "note": "At mid-gap HSE06 has the charge +2 when bare, and +1 with the passivant. In HSE06's charge +3 the passivant has left the vacancy's neighbours, and bonds only to O164. That charge's energies and levels are those of the open vacancy with the passivant beside it. In HSE06's charge +2 the passivant has left the vacancy's neighbours, and bonds only to O164. That charge's energies and levels are those of the open vacancy with the passivant beside it. Bare: In r²SCAN charge +2 lies 0.18 eV lower, by its relaxation alone, once the defect has moved to a site nearby, which isn't counted here. With the passivant: In r²SCAN charge +3 lies 0.15 eV lower, by its relaxation alone, once the defect has moved to a site nearby, which isn't counted here.", "HSE06": -0.64, "HISS": -0.71, "r²SCAN": -0.89}, {"member": "N", "note": "At mid-gap HSE06 has the charge +2 when bare, and 0 with the passivant. Bare: In r²SCAN charge +2 lies 0.22 eV lower, by its relaxation alone, once the defect has moved to a site nearby, which isn't counted here. With the passivant: In HSE06 the search found a lower electronic state for charge +3, whose energy is given without a relaxation of its own. With the passivant: In r²SCAN the search found a lower electronic state for charge +3, whose energy is given without a relaxation of its own. With the passivant: In HSE06 these atoms have left their sites in the clean stack, by up to 1.6 Å: in charge +5 and +4, O185. The energies and levels of such a charge include that rearrangement. With the passivant: In HSE06's charge +5 and +4 the stack has rebonded well beyond the defect, and an atom over 5 Å away has moved by over 1 Å. Its energy and levels include that rearrangement. With the passivant: In HSE06's charge +5 and +4 three anions have bonded to each other as N–N–O, with the added N between the nitride's own N132 and O232. So those energies and levels include oxidising an N of the nitride, and neither is nitrite.", "HSE06": 0.74, "HISS": 0.52, "r²SCAN": 0.07}, {"member": "NH", "note": "At mid-gap HSE06 has the charge +2 when bare, and 0 with the passivant. Bare: In r²SCAN charge +2 lies 0.22 eV lower, by its relaxation alone, once the defect has moved to a site nearby, which isn't counted here. With the passivant: In HSE06 these atoms have left their sites in the clean stack, by up to 1.6 Å: in charge +4, O232. The energies and levels of such a charge include that rearrangement. With the passivant: In HSE06's charge +4 the stack has rebonded well beyond the defect, and an atom over 5 Å away has moved by over 1 Å. Its energy and levels include that rearrangement. ", "HSE06": -1.48, "HISS": -1.74, "r²SCAN": -2.05}, {"member": "S", "note": "At mid-gap HSE06 has the charge +2 when bare, and 0 with the passivant. In HSE06's charge +6 the passivant has left the vacancy's neighbours, and bonds only to O164, O246 and O160. That charge's energies and levels are those of the open vacancy with the passivant beside it. In HSE06's charge +5 the passivant has left the vacancy's neighbours, and bonds only to O164 and O246. That charge's energies and levels are those of the open vacancy with the passivant beside it. Bare: In r²SCAN charge +2 lies 0.22 eV lower, by its relaxation alone, once the defect has moved to a site nearby, which isn't counted here. With the passivant: In HSE06 these atoms have left their sites in the clean stack, by up to 1.7 Å: in charge +4, +3 and +2, S286. The energies and levels of such a charge include that rearrangement. With the passivant: In HSE06's charge +6, +5, +4 and +3 the stack has rebonded well beyond the defect, and an atom over 5 Å away has moved by over 1 Å. Its energy and levels include that rearrangement. ", "HSE06": 0.24, "HISS": 0.04, "r²SCAN": -0.21}], "agreement": {"margin": 0.05, "all methods": {"on_each_member's_sign": {"agree": 8, "disagree": 1}, "on_each_pair's_order": {"agree": 35, "disagree": 1}}, "HISS against HSE06": {"on_each_member's_sign": {"agree": 8, "disagree": 0, "too_close_to_tell": 1}, "on_each_pair's_order": {"agree": 35, "disagree": 0, "too_close_to_tell": 1}, "mean_difference": -0.173, "mean_absolute_difference_as_percent_of_the_mean_size": 10.2, "mean_absolute_difference_in_changes_between_members_as_percent_of_their_mean_size": 6.8}, "r²SCAN against HSE06": {"on_each_member's_sign": {"agree": 8, "disagree": 1}, "on_each_pair's_order": {"agree": 35, "disagree": 0, "too_close_to_tell": 1}, "mean_difference": -0.446, "mean_absolute_difference_as_percent_of_the_mean_size": 16.4, "mean_absolute_difference_in_changes_between_members_as_percent_of_their_mean_size": 6.3}}}, {"quantity": "the level +4/+3 with the passivant, in eV over the valence edge of Al₀.₂₅Ga₀.₇₅N", "methods_and_checks": ["Plane-wave PAW DFT, with waves that fade out about a cutoff of 510 eV and end at 561, the one k-point (¼, ¼, ¼) and 0.01 eV of Gaussian smearing. The meta-GGA r²SCAN and the screened hybrid HSE06 each relaxed all the atoms, at a fixed lattice. The learned potential PET-MAD proposed the forms. Each defect is in its lowest held charge, and a group such as OH is whole unless a note says otherwise. A layer's band edges are calculated apart, in the same functional on a k-mesh, and lined up by the potential at its inner atoms. They are the bulk material's, and lack a thin layer's confinement, though a monolayer's are those of the lone sheet. A crystal's have r²SCAN's shift from spin–orbit coupling, which nothing else has, and a glass's lie in the tails of its bands. Against 10 measured activation energies of H₂'s reaction with dangling bonds and of the H's loss, with zero-point terms, HSE06 was 0.35 eV off on average (16% of their size). That missed our marks, but beat predicting no change between like cases. The others' mean misses were: HISS 0.36 eV (17%), r²SCAN 0.39 eV (18%). At the Si and Ge of a channel, its barriers counted from H₂ in the gas were on average 0.33 eV too low (21%), and its energies to free an H atom 0.48 eV too high (18%). Some of the measured barriers count from H₂ dissolved in the oxide, which could move that first error by 0.1 eV (6%) either way. Those are all in Si, SiGe, SiC or SiO₂, and no other material's, passivant's or step's energy was checked. r²SCAN's anharmonic X–H stretches were on average 2.6% from 12 measured ones, some of them on free surfaces. That failed our check, as it did no better between like cases than predicting no change. Against 10 measured levels of dangling bonds at Si and SiC under SiO₂, HSE06 was 0.58 eV off on average (28% of the gap). That failed our check, as it did no better between like cases than predicting no change. On Si its +1/0 levels were on average 0.31 eV too low (28%), and its 0/−1 levels 0.13 eV too high (12%). On SiC those of a C adatom over a second-layer C, which may not be the measured centre, were 2.01 eV too high (62%). On the hollow site, which was tried afterwards, its +1/0 level was 0.43 eV too low (13%), and its 0/−1 level 0.92 eV too high (28%). Against 46 measured levels of main-group defects in bulk crystals, placed in the middle of such stacks' channels, HSE06 gave a value for 43, and was 0.13 eV off on average (7% of the gap). That missed our marks, but beat predicting no change between like cases. Against 24 measured levels of transition metals placed likewise, HSE06 was 0.18 eV off on average (13% of the gap). That passed our check. Against 9 measured levels in insulators, which are less surely assigned, HSE06 gave a value for 7, and was 0.54 eV off on average (8% of the insulator's calculated gap), mostly too low. That missed our marks, but beat predicting no change between like cases. Against 36 measured valence offsets at insulators, HSE06 was 0.73 eV off on average (36% of their size), mostly too low. That missed our marks, but beat predicting no change between like cases. HSE06's isotropic hyperfine couplings were a median of 22% from 9 measured ones. That missed our marks, but beat predicting no change between like cases. For Al₂O₃ on Al₀.₂₅Ga₀.₇₅N(0001), the HSE06 barrier for holes from Al₀.₂₅Ga₀.₇₅N into amorphous Al₂O₃, at its (0001) face, is 0.77 eV (77%) under the median of 2 laboratories' measurements. For Al₂O₃ on Al₀.₂₅Ga₀.₇₅N(0001), the HSE06 barrier for electrons from Al₀.₂₅Ga₀.₇₅N into amorphous Al₂O₃, at its (0001) face, is 0.64 eV (30%) under one laboratory's measurement. On Al₂O₃ on Al₀.₂₅Ga₀.₇₅N(0001): The disorder of so small a cell leaves a built-in field of about 0.6 V/nm in the film, in HSE06, which shifts its levels with depth. The Al₂O₃ has partly ordered, following the crystal, with its O in five planes, so it is no true glass, though its band edges are taken as the glass's."], "members": [{"member": "2 H", "note": "In HSE06 these two charges are never the lowest together. In HSE06's charge +4 the passivant has left the vacancy's neighbours, and bonds only to O164 and O177. That charge's energies and levels are those of the open vacancy with the passivant beside it. In HSE06's charge +3 the passivant has left the vacancy's neighbours, and bonds only to O164 and O177. That charge's energies and levels are those of the open vacancy with the passivant beside it. Bare: In r²SCAN charge +2 lies 0.22 eV lower, by its relaxation alone, once the defect has moved to a site nearby, which isn't counted here. With the passivant: In HSE06's charge +4 and +3 the stack has rebonded well beyond the defect, and an atom over 5 Å away has moved by over 1 Å. Its energy and levels include that rearrangement."}, {"member": "2 N in place of 2 O beside it", "note": "Bare: In r²SCAN charge +2 lies 0.18 eV lower, by its relaxation alone, once the defect has moved to a site nearby, which isn't counted here.", "HSE06": 0.01, "HISS": 0.35, "TASK": -0.61, "r²SCAN": -0.57}, {"member": "N", "note": "In HSE06 these two charges are never the lowest together. Bare: In r²SCAN charge +2 lies 0.22 eV lower, by its relaxation alone, once the defect has moved to a site nearby, which isn't counted here. With the passivant: In HSE06 the search found a lower electronic state for charge +3, whose energy is given without a relaxation of its own. With the passivant: In r²SCAN the search found a lower electronic state for charge +3, whose energy is given without a relaxation of its own. With the passivant: In HSE06 these atoms have left their sites in the clean stack, by up to 1.6 Å: in charge +5 and +4, O185. The energies and levels of such a charge include that rearrangement. With the passivant: In HSE06's charge +5 and +4 the stack has rebonded well beyond the defect, and an atom over 5 Å away has moved by over 1 Å. Its energy and levels include that rearrangement. With the passivant: In HSE06's charge +5 and +4 three anions have bonded to each other as N–N–O, with the added N between the nitride's own N132 and O232. So those energies and levels include oxidising an N of the nitride, and neither is nitrite.", "HSE06": 0.45, "HISS": 0.91, "TASK": -0.67, "r²SCAN": -0.28}, {"member": "S", "note": "In HSE06 these two charges are never the lowest together. In HSE06's charge +6 the passivant has left the vacancy's neighbours, and bonds only to O164, O246 and O160. That charge's energies and levels are those of the open vacancy with the passivant beside it. In HSE06's charge +5 the passivant has left the vacancy's neighbours, and bonds only to O164 and O246. That charge's energies and levels are those of the open vacancy with the passivant beside it. Bare: In r²SCAN charge +2 lies 0.22 eV lower, by its relaxation alone, once the defect has moved to a site nearby, which isn't counted here. With the passivant: In HSE06 these atoms have left their sites in the clean stack, by up to 1.7 Å: in charge +4, +3 and +2, S286. The energies and levels of such a charge include that rearrangement. With the passivant: In HSE06's charge +6, +5, +4 and +3 the stack has rebonded well beyond the defect, and an atom over 5 Å away has moved by over 1 Å. Its energy and levels include that rearrangement. "}]}, {"quantity": "the level +4/+2 with the passivant, in eV over the valence edge of Al₀.₂₅Ga₀.₇₅N", "methods_and_checks": ["Plane-wave PAW DFT, with waves that fade out about a cutoff of 510 eV and end at 561, the one k-point (¼, ¼, ¼) and 0.01 eV of Gaussian smearing. The meta-GGA r²SCAN and the screened hybrid HSE06 each relaxed all the atoms, at a fixed lattice. The learned potential PET-MAD proposed the forms. Each defect is in its lowest held charge, and a group such as OH is whole unless a note says otherwise. A layer's band edges are calculated apart, in the same functional on a k-mesh, and lined up by the potential at its inner atoms. They are the bulk material's, and lack a thin layer's confinement, though a monolayer's are those of the lone sheet. A crystal's have r²SCAN's shift from spin–orbit coupling, which nothing else has, and a glass's lie in the tails of its bands. Against 10 measured activation energies of H₂'s reaction with dangling bonds and of the H's loss, with zero-point terms, HSE06 was 0.35 eV off on average (16% of their size). That missed our marks, but beat predicting no change between like cases. The others' mean misses were: HISS 0.36 eV (17%), r²SCAN 0.39 eV (18%). At the Si and Ge of a channel, its barriers counted from H₂ in the gas were on average 0.33 eV too low (21%), and its energies to free an H atom 0.48 eV too high (18%). Some of the measured barriers count from H₂ dissolved in the oxide, which could move that first error by 0.1 eV (6%) either way. Those are all in Si, SiGe, SiC or SiO₂, and no other material's, passivant's or step's energy was checked. r²SCAN's anharmonic X–H stretches were on average 2.6% from 12 measured ones, some of them on free surfaces. That failed our check, as it did no better between like cases than predicting no change. Against 10 measured levels of dangling bonds at Si and SiC under SiO₂, HSE06 was 0.58 eV off on average (28% of the gap). That failed our check, as it did no better between like cases than predicting no change. On Si its +1/0 levels were on average 0.31 eV too low (28%), and its 0/−1 levels 0.13 eV too high (12%). On SiC those of a C adatom over a second-layer C, which may not be the measured centre, were 2.01 eV too high (62%). On the hollow site, which was tried afterwards, its +1/0 level was 0.43 eV too low (13%), and its 0/−1 level 0.92 eV too high (28%). Against 46 measured levels of main-group defects in bulk crystals, placed in the middle of such stacks' channels, HSE06 gave a value for 43, and was 0.13 eV off on average (7% of the gap). That missed our marks, but beat predicting no change between like cases. Against 24 measured levels of transition metals placed likewise, HSE06 was 0.18 eV off on average (13% of the gap). That passed our check. Against 9 measured levels in insulators, which are less surely assigned, HSE06 gave a value for 7, and was 0.54 eV off on average (8% of the insulator's calculated gap), mostly too low. That missed our marks, but beat predicting no change between like cases. Against 36 measured valence offsets at insulators, HSE06 was 0.73 eV off on average (36% of their size), mostly too low. That missed our marks, but beat predicting no change between like cases. HSE06's isotropic hyperfine couplings were a median of 22% from 9 measured ones. That missed our marks, but beat predicting no change between like cases. For Al₂O₃ on Al₀.₂₅Ga₀.₇₅N(0001), the HSE06 barrier for holes from Al₀.₂₅Ga₀.₇₅N into amorphous Al₂O₃, at its (0001) face, is 0.77 eV (77%) under the median of 2 laboratories' measurements. For Al₂O₃ on Al₀.₂₅Ga₀.₇₅N(0001), the HSE06 barrier for electrons from Al₀.₂₅Ga₀.₇₅N into amorphous Al₂O₃, at its (0001) face, is 0.64 eV (30%) under one laboratory's measurement. On Al₂O₃ on Al₀.₂₅Ga₀.₇₅N(0001): The disorder of so small a cell leaves a built-in field of about 0.6 V/nm in the film, in HSE06, which shifts its levels with depth. The Al₂O₃ has partly ordered, following the crystal, with its O in five planes, so it is no true glass, though its band edges are taken as the glass's."], "members": [{"member": "2 H", "note": "In HSE06's charge +4 the passivant has left the vacancy's neighbours, and bonds only to O164 and O177. That charge's energies and levels are those of the open vacancy with the passivant beside it. In HSE06's charge +3 the passivant has left the vacancy's neighbours, and bonds only to O164 and O177. That charge's energies and levels are those of the open vacancy with the passivant beside it. Bare: In r²SCAN charge +2 lies 0.22 eV lower, by its relaxation alone, once the defect has moved to a site nearby, which isn't counted here. With the passivant: In HSE06's charge +4 and +3 the stack has rebonded well beyond the defect, and an atom over 5 Å away has moved by over 1 Å. Its energy and levels include that rearrangement.", "HSE06": 1.25, "HISS": 1.68, "TASK": 0.57, "r²SCAN": 0.6}, {"member": "N", "note": "Bare: In r²SCAN charge +2 lies 0.22 eV lower, by its relaxation alone, once the defect has moved to a site nearby, which isn't counted here. With the passivant: In HSE06 the search found a lower electronic state for charge +3, whose energy is given without a relaxation of its own. With the passivant: In r²SCAN the search found a lower electronic state for charge +3, whose energy is given without a relaxation of its own. With the passivant: In HSE06 these atoms have left their sites in the clean stack, by up to 1.6 Å: in charge +5 and +4, O185. The energies and levels of such a charge include that rearrangement. With the passivant: In HSE06's charge +5 and +4 the stack has rebonded well beyond the defect, and an atom over 5 Å away has moved by over 1 Å. Its energy and levels include that rearrangement. With the passivant: In HSE06's charge +5 and +4 three anions have bonded to each other as N–N–O, with the added N between the nitride's own N132 and O232. So those energies and levels include oxidising an N of the nitride, and neither is nitrite.", "HSE06": 0.29, "HISS": 0.69, "TASK": -0.61, "r²SCAN": -0.37}, {"member": "NH", "note": "Bare: In r²SCAN charge +2 lies 0.22 eV lower, by its relaxation alone, once the defect has moved to a site nearby, which isn't counted here. With the passivant: In HSE06 these atoms have left their sites in the clean stack, by up to 1.6 Å: in charge +4, O232. The energies and levels of such a charge include that rearrangement. With the passivant: In HSE06's charge +4 the stack has rebonded well beyond the defect, and an atom over 5 Å away has moved by over 1 Å. Its energy and levels include that rearrangement. ", "HSE06": 0.33, "HISS": 0.76, "TASK": -0.63, "r²SCAN": -0.35}, {"member": "S", "note": "In HSE06's charge +6 the passivant has left the vacancy's neighbours, and bonds only to O164, O246 and O160. That charge's energies and levels are those of the open vacancy with the passivant beside it. In HSE06's charge +5 the passivant has left the vacancy's neighbours, and bonds only to O164 and O246. That charge's energies and levels are those of the open vacancy with the passivant beside it. Bare: In r²SCAN charge +2 lies 0.22 eV lower, by its relaxation alone, once the defect has moved to a site nearby, which isn't counted here. With the passivant: In HSE06 these atoms have left their sites in the clean stack, by up to 1.7 Å: in charge +4, +3 and +2, S286. The energies and levels of such a charge include that rearrangement. With the passivant: In HSE06's charge +6, +5, +4 and +3 the stack has rebonded well beyond the defect, and an atom over 5 Å away has moved by over 1 Å. Its energy and levels include that rearrangement. ", "HISS": 1.15, "TASK": 0.12}]}, {"quantity": "the level +3/+2 with the passivant, in eV over the valence edge of Al₀.₂₅Ga₀.₇₅N", "methods_and_checks": ["Plane-wave PAW DFT, with waves that fade out about a cutoff of 510 eV and end at 561, the one k-point (¼, ¼, ¼) and 0.01 eV of Gaussian smearing. The meta-GGA r²SCAN and the screened hybrid HSE06 each relaxed all the atoms, at a fixed lattice. The learned potential PET-MAD proposed the forms. Each defect is in its lowest held charge, and a group such as OH is whole unless a note says otherwise. A layer's band edges are calculated apart, in the same functional on a k-mesh, and lined up by the potential at its inner atoms. They are the bulk material's, and lack a thin layer's confinement, though a monolayer's are those of the lone sheet. A crystal's have r²SCAN's shift from spin–orbit coupling, which nothing else has, and a glass's lie in the tails of its bands. Against 10 measured activation energies of H₂'s reaction with dangling bonds and of the H's loss, with zero-point terms, HSE06 was 0.35 eV off on average (16% of their size). That missed our marks, but beat predicting no change between like cases. The others' mean misses were: HISS 0.36 eV (17%), r²SCAN 0.39 eV (18%). At the Si and Ge of a channel, its barriers counted from H₂ in the gas were on average 0.33 eV too low (21%), and its energies to free an H atom 0.48 eV too high (18%). Some of the measured barriers count from H₂ dissolved in the oxide, which could move that first error by 0.1 eV (6%) either way. Those are all in Si, SiGe, SiC or SiO₂, and no other material's, passivant's or step's energy was checked. r²SCAN's anharmonic X–H stretches were on average 2.6% from 12 measured ones, some of them on free surfaces. That failed our check, as it did no better between like cases than predicting no change. Against 10 measured levels of dangling bonds at Si and SiC under SiO₂, HSE06 was 0.58 eV off on average (28% of the gap). That failed our check, as it did no better between like cases than predicting no change. On Si its +1/0 levels were on average 0.31 eV too low (28%), and its 0/−1 levels 0.13 eV too high (12%). On SiC those of a C adatom over a second-layer C, which may not be the measured centre, were 2.01 eV too high (62%). On the hollow site, which was tried afterwards, its +1/0 level was 0.43 eV too low (13%), and its 0/−1 level 0.92 eV too high (28%). Against 46 measured levels of main-group defects in bulk crystals, placed in the middle of such stacks' channels, HSE06 gave a value for 43, and was 0.13 eV off on average (7% of the gap). That missed our marks, but beat predicting no change between like cases. Against 24 measured levels of transition metals placed likewise, HSE06 was 0.18 eV off on average (13% of the gap). That passed our check. Against 9 measured levels in insulators, which are less surely assigned, HSE06 gave a value for 7, and was 0.54 eV off on average (8% of the insulator's calculated gap), mostly too low. That missed our marks, but beat predicting no change between like cases. Against 36 measured valence offsets at insulators, HSE06 was 0.73 eV off on average (36% of their size), mostly too low. That missed our marks, but beat predicting no change between like cases. HSE06's isotropic hyperfine couplings were a median of 22% from 9 measured ones. That missed our marks, but beat predicting no change between like cases. For Al₂O₃ on Al₀.₂₅Ga₀.₇₅N(0001), the HSE06 barrier for holes from Al₀.₂₅Ga₀.₇₅N into amorphous Al₂O₃, at its (0001) face, is 0.77 eV (77%) under the median of 2 laboratories' measurements. For Al₂O₃ on Al₀.₂₅Ga₀.₇₅N(0001), the HSE06 barrier for electrons from Al₀.₂₅Ga₀.₇₅N into amorphous Al₂O₃, at its (0001) face, is 0.64 eV (30%) under one laboratory's measurement. On Al₂O₃ on Al₀.₂₅Ga₀.₇₅N(0001): The disorder of so small a cell leaves a built-in field of about 0.6 V/nm in the film, in HSE06, which shifts its levels with depth. The Al₂O₃ has partly ordered, following the crystal, with its O in five planes, so it is no true glass, though its band edges are taken as the glass's."], "members": [{"member": "2 H", "note": "In HSE06 these two charges are never the lowest together. In HSE06's charge +4 the passivant has left the vacancy's neighbours, and bonds only to O164 and O177. That charge's energies and levels are those of the open vacancy with the passivant beside it. In HSE06's charge +3 the passivant has left the vacancy's neighbours, and bonds only to O164 and O177. That charge's energies and levels are those of the open vacancy with the passivant beside it. Bare: In r²SCAN charge +2 lies 0.22 eV lower, by its relaxation alone, once the defect has moved to a site nearby, which isn't counted here. With the passivant: In HSE06's charge +4 and +3 the stack has rebonded well beyond the defect, and an atom over 5 Å away has moved by over 1 Å. Its energy and levels include that rearrangement."}, {"member": "2 N in place of 2 O beside it", "note": "In HSE06 these two charges are never the lowest together. Bare: In r²SCAN charge +2 lies 0.18 eV lower, by its relaxation alone, once the defect has moved to a site nearby, which isn't counted here.", "HSE06": 0.84, "HISS": 1.33, "TASK": 0.07, "r²SCAN": 0.24}, {"member": "H", "note": "In HSE06 these two charges are never the lowest together. In HSE06's charge +3 the passivant has left the vacancy's neighbours, and bonds only to O164. That charge's energies and levels are those of the open vacancy with the passivant beside it. In HSE06's charge +2 the passivant has left the vacancy's neighbours, and bonds only to O164. That charge's energies and levels are those of the open vacancy with the passivant beside it. Bare: In r²SCAN charge +2 lies 0.18 eV lower, by its relaxation alone, once the defect has moved to a site nearby, which isn't counted here. With the passivant: In r²SCAN charge +3 lies 0.15 eV lower, by its relaxation alone, once the defect has moved to a site nearby, which isn't counted here.", "HSE06": 2.21, "HISS": 2.67, "TASK": 1.68, "r²SCAN": 1.4}, {"member": "N", "note": "In HSE06 these two charges are never the lowest together. Bare: In r²SCAN charge +2 lies 0.22 eV lower, by its relaxation alone, once the defect has moved to a site nearby, which isn't counted here. With the passivant: In HSE06 the search found a lower electronic state for charge +3, whose energy is given without a relaxation of its own. With the passivant: In r²SCAN the search found a lower electronic state for charge +3, whose energy is given without a relaxation of its own. With the passivant: In HSE06 these atoms have left their sites in the clean stack, by up to 1.6 Å: in charge +5 and +4, O185. The energies and levels of such a charge include that rearrangement. With the passivant: In HSE06's charge +5 and +4 the stack has rebonded well beyond the defect, and an atom over 5 Å away has moved by over 1 Å. Its energy and levels include that rearrangement. With the passivant: In HSE06's charge +5 and +4 three anions have bonded to each other as N–N–O, with the added N between the nitride's own N132 and O232. So those energies and levels include oxidising an N of the nitride, and neither is nitrite.", "HSE06": 0.13, "TASK": -0.54, "r²SCAN": -0.46}, {"member": "S", "note": "In HSE06 these two charges are never the lowest together. In HSE06's charge +6 the passivant has left the vacancy's neighbours, and bonds only to O164, O246 and O160. That charge's energies and levels are those of the open vacancy with the passivant beside it. In HSE06's charge +5 the passivant has left the vacancy's neighbours, and bonds only to O164 and O246. That charge's energies and levels are those of the open vacancy with the passivant beside it. Bare: In r²SCAN charge +2 lies 0.22 eV lower, by its relaxation alone, once the defect has moved to a site nearby, which isn't counted here. With the passivant: In HSE06 these atoms have left their sites in the clean stack, by up to 1.7 Å: in charge +4, +3 and +2, S286. The energies and levels of such a charge include that rearrangement. With the passivant: In HSE06's charge +6, +5, +4 and +3 the stack has rebonded well beyond the defect, and an atom over 5 Å away has moved by over 1 Å. Its energy and levels include that rearrangement. ", "HSE06": -0.03}]}, {"quantity": "the level +2/+1 with the passivant, in eV over the valence edge of Al₀.₂₅Ga₀.₇₅N", "methods_and_checks": ["Plane-wave PAW DFT, with waves that fade out about a cutoff of 510 eV and end at 561, the one k-point (¼, ¼, ¼) and 0.01 eV of Gaussian smearing. The meta-GGA r²SCAN and the screened hybrid HSE06 each relaxed all the atoms, at a fixed lattice. The learned potential PET-MAD proposed the forms. Each defect is in its lowest held charge, and a group such as OH is whole unless a note says otherwise. A layer's band edges are calculated apart, in the same functional on a k-mesh, and lined up by the potential at its inner atoms. They are the bulk material's, and lack a thin layer's confinement, though a monolayer's are those of the lone sheet. A crystal's have r²SCAN's shift from spin–orbit coupling, which nothing else has, and a glass's lie in the tails of its bands. Against 10 measured activation energies of H₂'s reaction with dangling bonds and of the H's loss, with zero-point terms, HSE06 was 0.35 eV off on average (16% of their size). That missed our marks, but beat predicting no change between like cases. The others' mean misses were: HISS 0.36 eV (17%), r²SCAN 0.39 eV (18%). At the Si and Ge of a channel, its barriers counted from H₂ in the gas were on average 0.33 eV too low (21%), and its energies to free an H atom 0.48 eV too high (18%). Some of the measured barriers count from H₂ dissolved in the oxide, which could move that first error by 0.1 eV (6%) either way. Those are all in Si, SiGe, SiC or SiO₂, and no other material's, passivant's or step's energy was checked. r²SCAN's anharmonic X–H stretches were on average 2.6% from 12 measured ones, some of them on free surfaces. That failed our check, as it did no better between like cases than predicting no change. Against 10 measured levels of dangling bonds at Si and SiC under SiO₂, HSE06 was 0.58 eV off on average (28% of the gap). That failed our check, as it did no better between like cases than predicting no change. On Si its +1/0 levels were on average 0.31 eV too low (28%), and its 0/−1 levels 0.13 eV too high (12%). On SiC those of a C adatom over a second-layer C, which may not be the measured centre, were 2.01 eV too high (62%). On the hollow site, which was tried afterwards, its +1/0 level was 0.43 eV too low (13%), and its 0/−1 level 0.92 eV too high (28%). Against 46 measured levels of main-group defects in bulk crystals, placed in the middle of such stacks' channels, HSE06 gave a value for 43, and was 0.13 eV off on average (7% of the gap). That missed our marks, but beat predicting no change between like cases. Against 24 measured levels of transition metals placed likewise, HSE06 was 0.18 eV off on average (13% of the gap). That passed our check. Against 9 measured levels in insulators, which are less surely assigned, HSE06 gave a value for 7, and was 0.54 eV off on average (8% of the insulator's calculated gap), mostly too low. That missed our marks, but beat predicting no change between like cases. Against 36 measured valence offsets at insulators, HSE06 was 0.73 eV off on average (36% of their size), mostly too low. That missed our marks, but beat predicting no change between like cases. HSE06's isotropic hyperfine couplings were a median of 22% from 9 measured ones. That missed our marks, but beat predicting no change between like cases. For Al₂O₃ on Al₀.₂₅Ga₀.₇₅N(0001), the HSE06 barrier for holes from Al₀.₂₅Ga₀.₇₅N into amorphous Al₂O₃, at its (0001) face, is 0.77 eV (77%) under the median of 2 laboratories' measurements. For Al₂O₃ on Al₀.₂₅Ga₀.₇₅N(0001), the HSE06 barrier for electrons from Al₀.₂₅Ga₀.₇₅N into amorphous Al₂O₃, at its (0001) face, is 0.64 eV (30%) under one laboratory's measurement. On Al₂O₃ on Al₀.₂₅Ga₀.₇₅N(0001): The disorder of so small a cell leaves a built-in field of about 0.6 V/nm in the film, in HSE06, which shifts its levels with depth. The Al₂O₃ has partly ordered, following the crystal, with its O in five planes, so it is no true glass, though its band edges are taken as the glass's."], "members": [{"member": "2 H", "note": "In HSE06 these two charges are never the lowest together. In HSE06's charge +4 the passivant has left the vacancy's neighbours, and bonds only to O164 and O177. That charge's energies and levels are those of the open vacancy with the passivant beside it. In HSE06's charge +3 the passivant has left the vacancy's neighbours, and bonds only to O164 and O177. That charge's energies and levels are those of the open vacancy with the passivant beside it. Bare: In r²SCAN charge +2 lies 0.22 eV lower, by its relaxation alone, once the defect has moved to a site nearby, which isn't counted here. With the passivant: In HSE06's charge +4 and +3 the stack has rebonded well beyond the defect, and an atom over 5 Å away has moved by over 1 Å. Its energy and levels include that rearrangement.", "HSE06": 3.4, "HISS": 3.88, "TASK": 3.13, "r²SCAN": 2.75}, {"member": "2 N in place of 2 O beside it", "note": "In HSE06 these two charges are never the lowest together. Bare: In r²SCAN charge +2 lies 0.18 eV lower, by its relaxation alone, once the defect has moved to a site nearby, which isn't counted here.", "HSE06": 0.22, "HISS": 0.46, "r²SCAN": -0.48}, {"member": "H", "note": "In HSE06 these two charges are never the lowest together. In HSE06's charge +3 the passivant has left the vacancy's neighbours, and bonds only to O164. That charge's energies and levels are those of the open vacancy with the passivant beside it. In HSE06's charge +2 the passivant has left the vacancy's neighbours, and bonds only to O164. That charge's energies and levels are those of the open vacancy with the passivant beside it. Bare: In r²SCAN charge +2 lies 0.18 eV lower, by its relaxation alone, once the defect has moved to a site nearby, which isn't counted here. With the passivant: In r²SCAN charge +3 lies 0.15 eV lower, by its relaxation alone, once the defect has moved to a site nearby, which isn't counted here.", "HSE06": 0.62, "HISS": 0.99, "TASK": -0.41, "r²SCAN": -0.05}, {"member": "N", "note": "Bare: In r²SCAN charge +2 lies 0.22 eV lower, by its relaxation alone, once the defect has moved to a site nearby, which isn't counted here. With the passivant: In HSE06 the search found a lower electronic state for charge +3, whose energy is given without a relaxation of its own. With the passivant: In r²SCAN the search found a lower electronic state for charge +3, whose energy is given without a relaxation of its own. With the passivant: In HSE06 these atoms have left their sites in the clean stack, by up to 1.6 Å: in charge +5 and +4, O185. The energies and levels of such a charge include that rearrangement. With the passivant: In HSE06's charge +5 and +4 the stack has rebonded well beyond the defect, and an atom over 5 Å away has moved by over 1 Å. Its energy and levels include that rearrangement. With the passivant: In HSE06's charge +5 and +4 three anions have bonded to each other as N–N–O, with the added N between the nitride's own N132 and O232. So those energies and levels include oxidising an N of the nitride, and neither is nitrite.", "HSE06": 0.51, "HISS": 0.95, "TASK": -0.09, "r²SCAN": -0.03}, {"member": "NH", "note": "In HSE06 these two charges are never the lowest together. Bare: In r²SCAN charge +2 lies 0.22 eV lower, by its relaxation alone, once the defect has moved to a site nearby, which isn't counted here. With the passivant: In HSE06 these atoms have left their sites in the clean stack, by up to 1.6 Å: in charge +4, O232. The energies and levels of such a charge include that rearrangement. With the passivant: In HSE06's charge +4 the stack has rebonded well beyond the defect, and an atom over 5 Å away has moved by over 1 Å. Its energy and levels include that rearrangement. ", "HSE06": 0.92, "HISS": 1.32, "TASK": -0.13, "r²SCAN": 0.04}, {"member": "S", "note": "In HSE06 these two charges are never the lowest together. In HSE06's charge +6 the passivant has left the vacancy's neighbours, and bonds only to O164, O246 and O160. That charge's energies and levels are those of the open vacancy with the passivant beside it. In HSE06's charge +5 the passivant has left the vacancy's neighbours, and bonds only to O164 and O246. That charge's energies and levels are those of the open vacancy with the passivant beside it. Bare: In r²SCAN charge +2 lies 0.22 eV lower, by its relaxation alone, once the defect has moved to a site nearby, which isn't counted here. With the passivant: In HSE06 these atoms have left their sites in the clean stack, by up to 1.7 Å: in charge +4, +3 and +2, S286. The energies and levels of such a charge include that rearrangement. With the passivant: In HSE06's charge +6, +5, +4 and +3 the stack has rebonded well beyond the defect, and an atom over 5 Å away has moved by over 1 Å. Its energy and levels include that rearrangement. ", "HSE06": 1.56, "HISS": 2.04, "TASK": 0.77, "r²SCAN": 0.81}]}, {"quantity": "the level +2/0 with the passivant, in eV over the valence edge of Al₀.₂₅Ga₀.₇₅N", "methods_and_checks": ["Plane-wave PAW DFT, with waves that fade out about a cutoff of 510 eV and end at 561, the one k-point (¼, ¼, ¼) and 0.01 eV of Gaussian smearing. The meta-GGA r²SCAN and the screened hybrid HSE06 each relaxed all the atoms, at a fixed lattice. The learned potential PET-MAD proposed the forms. Each defect is in its lowest held charge, and a group such as OH is whole unless a note says otherwise. A layer's band edges are calculated apart, in the same functional on a k-mesh, and lined up by the potential at its inner atoms. They are the bulk material's, and lack a thin layer's confinement, though a monolayer's are those of the lone sheet. A crystal's have r²SCAN's shift from spin–orbit coupling, which nothing else has, and a glass's lie in the tails of its bands. Against 10 measured activation energies of H₂'s reaction with dangling bonds and of the H's loss, with zero-point terms, HSE06 was 0.35 eV off on average (16% of their size). That missed our marks, but beat predicting no change between like cases. The others' mean misses were: HISS 0.36 eV (17%), r²SCAN 0.39 eV (18%). At the Si and Ge of a channel, its barriers counted from H₂ in the gas were on average 0.33 eV too low (21%), and its energies to free an H atom 0.48 eV too high (18%). Some of the measured barriers count from H₂ dissolved in the oxide, which could move that first error by 0.1 eV (6%) either way. Those are all in Si, SiGe, SiC or SiO₂, and no other material's, passivant's or step's energy was checked. r²SCAN's anharmonic X–H stretches were on average 2.6% from 12 measured ones, some of them on free surfaces. That failed our check, as it did no better between like cases than predicting no change. Against 10 measured levels of dangling bonds at Si and SiC under SiO₂, HSE06 was 0.58 eV off on average (28% of the gap). That failed our check, as it did no better between like cases than predicting no change. On Si its +1/0 levels were on average 0.31 eV too low (28%), and its 0/−1 levels 0.13 eV too high (12%). On SiC those of a C adatom over a second-layer C, which may not be the measured centre, were 2.01 eV too high (62%). On the hollow site, which was tried afterwards, its +1/0 level was 0.43 eV too low (13%), and its 0/−1 level 0.92 eV too high (28%). Against 46 measured levels of main-group defects in bulk crystals, placed in the middle of such stacks' channels, HSE06 gave a value for 43, and was 0.13 eV off on average (7% of the gap). That missed our marks, but beat predicting no change between like cases. Against 24 measured levels of transition metals placed likewise, HSE06 was 0.18 eV off on average (13% of the gap). That passed our check. Against 9 measured levels in insulators, which are less surely assigned, HSE06 gave a value for 7, and was 0.54 eV off on average (8% of the insulator's calculated gap), mostly too low. That missed our marks, but beat predicting no change between like cases. Against 36 measured valence offsets at insulators, HSE06 was 0.73 eV off on average (36% of their size), mostly too low. That missed our marks, but beat predicting no change between like cases. HSE06's isotropic hyperfine couplings were a median of 22% from 9 measured ones. That missed our marks, but beat predicting no change between like cases. For Al₂O₃ on Al₀.₂₅Ga₀.₇₅N(0001), the HSE06 barrier for holes from Al₀.₂₅Ga₀.₇₅N into amorphous Al₂O₃, at its (0001) face, is 0.77 eV (77%) under the median of 2 laboratories' measurements. For Al₂O₃ on Al₀.₂₅Ga₀.₇₅N(0001), the HSE06 barrier for electrons from Al₀.₂₅Ga₀.₇₅N into amorphous Al₂O₃, at its (0001) face, is 0.64 eV (30%) under one laboratory's measurement. On Al₂O₃ on Al₀.₂₅Ga₀.₇₅N(0001): The disorder of so small a cell leaves a built-in field of about 0.6 V/nm in the film, in HSE06, which shifts its levels with depth. The Al₂O₃ has partly ordered, following the crystal, with its O in five planes, so it is no true glass, though its band edges are taken as the glass's."], "members": [{"member": "2 H", "note": "In HSE06's charge +4 the passivant has left the vacancy's neighbours, and bonds only to O164 and O177. That charge's energies and levels are those of the open vacancy with the passivant beside it. In HSE06's charge +3 the passivant has left the vacancy's neighbours, and bonds only to O164 and O177. That charge's energies and levels are those of the open vacancy with the passivant beside it. Bare: In r²SCAN charge +2 lies 0.22 eV lower, by its relaxation alone, once the defect has moved to a site nearby, which isn't counted here. With the passivant: In HSE06's charge +4 and +3 the stack has rebonded well beyond the defect, and an atom over 5 Å away has moved by over 1 Å. Its energy and levels include that rearrangement.", "HSE06": 2.64, "HISS": 3.07, "TASK": 2.17, "r²SCAN": 2.02}, {"member": "NH", "note": "Bare: In r²SCAN charge +2 lies 0.22 eV lower, by its relaxation alone, once the defect has moved to a site nearby, which isn't counted here. With the passivant: In HSE06 these atoms have left their sites in the clean stack, by up to 1.6 Å: in charge +4, O232. The energies and levels of such a charge include that rearrangement. With the passivant: In HSE06's charge +4 the stack has rebonded well beyond the defect, and an atom over 5 Å away has moved by over 1 Å. Its energy and levels include that rearrangement. ", "HSE06": 0.58, "HISS": 0.96, "TASK": -0.23, "r²SCAN": -0.07}, {"member": "S", "note": "In HSE06's charge +6 the passivant has left the vacancy's neighbours, and bonds only to O164, O246 and O160. That charge's energies and levels are those of the open vacancy with the passivant beside it. In HSE06's charge +5 the passivant has left the vacancy's neighbours, and bonds only to O164 and O246. That charge's energies and levels are those of the open vacancy with the passivant beside it. Bare: In r²SCAN charge +2 lies 0.22 eV lower, by its relaxation alone, once the defect has moved to a site nearby, which isn't counted here. With the passivant: In HSE06 these atoms have left their sites in the clean stack, by up to 1.7 Å: in charge +4, +3 and +2, S286. The energies and levels of such a charge include that rearrangement. With the passivant: In HSE06's charge +6, +5, +4 and +3 the stack has rebonded well beyond the defect, and an atom over 5 Å away has moved by over 1 Å. Its energy and levels include that rearrangement. ", "HSE06": 1.26, "HISS": 1.66, "TASK": 0.52, "r²SCAN": 0.65}], "agreement": {"margin": 0.05, "HISS against HSE06": {"on_each_member's_sign": {"agree": 3, "disagree": 0}, "on_each_pair's_order": {"agree": 3, "disagree": 0}, "mean_difference": 0.403, "mean_absolute_difference_as_percent_of_the_mean_size": 27.0, "mean_absolute_difference_in_changes_between_members_as_percent_of_their_mean_size": 2.4}, "TASK against HSE06": {"on_each_member's_sign": {"agree": 2, "disagree": 1}, "on_each_pair's_order": {"agree": 3, "disagree": 0}, "mean_difference": -0.673, "mean_absolute_difference_as_percent_of_the_mean_size": 45.1, "mean_absolute_difference_in_changes_between_members_as_percent_of_their_mean_size": 16.5}, "r²SCAN against HSE06": {"on_each_member's_sign": {"agree": 2, "disagree": 1}, "on_each_pair's_order": {"agree": 3, "disagree": 0}, "mean_difference": -0.627, "mean_absolute_difference_as_percent_of_the_mean_size": 42.0, "mean_absolute_difference_in_changes_between_members_as_percent_of_their_mean_size": 1.9}}}, {"quantity": "the level +1/0 with the passivant, in eV over the valence edge of Al₀.₂₅Ga₀.₇₅N", "methods_and_checks": ["Plane-wave PAW DFT, with waves that fade out about a cutoff of 510 eV and end at 561, the one k-point (¼, ¼, ¼) and 0.01 eV of Gaussian smearing. The meta-GGA r²SCAN and the screened hybrid HSE06 each relaxed all the atoms, at a fixed lattice. The learned potential PET-MAD proposed the forms. Each defect is in its lowest held charge, and a group such as OH is whole unless a note says otherwise. A layer's band edges are calculated apart, in the same functional on a k-mesh, and lined up by the potential at its inner atoms. They are the bulk material's, and lack a thin layer's confinement, though a monolayer's are those of the lone sheet. A crystal's have r²SCAN's shift from spin–orbit coupling, which nothing else has, and a glass's lie in the tails of its bands. Against 10 measured activation energies of H₂'s reaction with dangling bonds and of the H's loss, with zero-point terms, HSE06 was 0.35 eV off on average (16% of their size). That missed our marks, but beat predicting no change between like cases. The others' mean misses were: HISS 0.36 eV (17%), r²SCAN 0.39 eV (18%). At the Si and Ge of a channel, its barriers counted from H₂ in the gas were on average 0.33 eV too low (21%), and its energies to free an H atom 0.48 eV too high (18%). Some of the measured barriers count from H₂ dissolved in the oxide, which could move that first error by 0.1 eV (6%) either way. Those are all in Si, SiGe, SiC or SiO₂, and no other material's, passivant's or step's energy was checked. r²SCAN's anharmonic X–H stretches were on average 2.6% from 12 measured ones, some of them on free surfaces. That failed our check, as it did no better between like cases than predicting no change. Against 10 measured levels of dangling bonds at Si and SiC under SiO₂, HSE06 was 0.58 eV off on average (28% of the gap). That failed our check, as it did no better between like cases than predicting no change. On Si its +1/0 levels were on average 0.31 eV too low (28%), and its 0/−1 levels 0.13 eV too high (12%). On SiC those of a C adatom over a second-layer C, which may not be the measured centre, were 2.01 eV too high (62%). On the hollow site, which was tried afterwards, its +1/0 level was 0.43 eV too low (13%), and its 0/−1 level 0.92 eV too high (28%). Against 46 measured levels of main-group defects in bulk crystals, placed in the middle of such stacks' channels, HSE06 gave a value for 43, and was 0.13 eV off on average (7% of the gap). That missed our marks, but beat predicting no change between like cases. Against 24 measured levels of transition metals placed likewise, HSE06 was 0.18 eV off on average (13% of the gap). That passed our check. Against 9 measured levels in insulators, which are less surely assigned, HSE06 gave a value for 7, and was 0.54 eV off on average (8% of the insulator's calculated gap), mostly too low. That missed our marks, but beat predicting no change between like cases. Against 36 measured valence offsets at insulators, HSE06 was 0.73 eV off on average (36% of their size), mostly too low. That missed our marks, but beat predicting no change between like cases. HSE06's isotropic hyperfine couplings were a median of 22% from 9 measured ones. That missed our marks, but beat predicting no change between like cases. For Al₂O₃ on Al₀.₂₅Ga₀.₇₅N(0001), the HSE06 barrier for holes from Al₀.₂₅Ga₀.₇₅N into amorphous Al₂O₃, at its (0001) face, is 0.77 eV (77%) under the median of 2 laboratories' measurements. For Al₂O₃ on Al₀.₂₅Ga₀.₇₅N(0001), the HSE06 barrier for electrons from Al₀.₂₅Ga₀.₇₅N into amorphous Al₂O₃, at its (0001) face, is 0.64 eV (30%) under one laboratory's measurement. On Al₂O₃ on Al₀.₂₅Ga₀.₇₅N(0001): The disorder of so small a cell leaves a built-in field of about 0.6 V/nm in the film, in HSE06, which shifts its levels with depth. The Al₂O₃ has partly ordered, following the crystal, with its O in five planes, so it is no true glass, though its band edges are taken as the glass's."], "members": [{"member": "2 H", "note": "In HSE06 these two charges are never the lowest together. In HSE06's charge +4 the passivant has left the vacancy's neighbours, and bonds only to O164 and O177. That charge's energies and levels are those of the open vacancy with the passivant beside it. In HSE06's charge +3 the passivant has left the vacancy's neighbours, and bonds only to O164 and O177. That charge's energies and levels are those of the open vacancy with the passivant beside it. Bare: In r²SCAN charge +2 lies 0.22 eV lower, by its relaxation alone, once the defect has moved to a site nearby, which isn't counted here. With the passivant: In HSE06's charge +4 and +3 the stack has rebonded well beyond the defect, and an atom over 5 Å away has moved by over 1 Å. Its energy and levels include that rearrangement.", "HSE06": 1.89, "HISS": 2.26, "TASK": 1.21, "r²SCAN": 1.29}, {"member": "2 N in place of 2 O beside it", "note": "Bare: In r²SCAN charge +2 lies 0.18 eV lower, by its relaxation alone, once the defect has moved to a site nearby, which isn't counted here.", "HSE06": 1.43, "HISS": 2.04, "TASK": 0.75, "r²SCAN": 0.87}, {"member": "N", "note": "Bare: In r²SCAN charge +2 lies 0.22 eV lower, by its relaxation alone, once the defect has moved to a site nearby, which isn't counted here. With the passivant: In HSE06 the search found a lower electronic state for charge +3, whose energy is given without a relaxation of its own. With the passivant: In r²SCAN the search found a lower electronic state for charge +3, whose energy is given without a relaxation of its own. With the passivant: In HSE06 these atoms have left their sites in the clean stack, by up to 1.6 Å: in charge +5 and +4, O185. The energies and levels of such a charge include that rearrangement. With the passivant: In HSE06's charge +5 and +4 the stack has rebonded well beyond the defect, and an atom over 5 Å away has moved by over 1 Å. Its energy and levels include that rearrangement. With the passivant: In HSE06's charge +5 and +4 three anions have bonded to each other as N–N–O, with the added N between the nitride's own N132 and O232. So those energies and levels include oxidising an N of the nitride, and neither is nitrite.", "HSE06": 1.3, "HISS": 1.57, "TASK": 0.54, "r²SCAN": 0.58}, {"member": "NH", "note": "In HSE06 these two charges are never the lowest together. Bare: In r²SCAN charge +2 lies 0.22 eV lower, by its relaxation alone, once the defect has moved to a site nearby, which isn't counted here. With the passivant: In HSE06 these atoms have left their sites in the clean stack, by up to 1.6 Å: in charge +4, O232. The energies and levels of such a charge include that rearrangement. With the passivant: In HSE06's charge +4 the stack has rebonded well beyond the defect, and an atom over 5 Å away has moved by over 1 Å. Its energy and levels include that rearrangement. ", "HSE06": 0.24, "HISS": 0.61, "TASK": -0.34}, {"member": "S", "note": "In HSE06 these two charges are never the lowest together. In HSE06's charge +6 the passivant has left the vacancy's neighbours, and bonds only to O164, O246 and O160. That charge's energies and levels are those of the open vacancy with the passivant beside it. In HSE06's charge +5 the passivant has left the vacancy's neighbours, and bonds only to O164 and O246. That charge's energies and levels are those of the open vacancy with the passivant beside it. Bare: In r²SCAN charge +2 lies 0.22 eV lower, by its relaxation alone, once the defect has moved to a site nearby, which isn't counted here. With the passivant: In HSE06 these atoms have left their sites in the clean stack, by up to 1.7 Å: in charge +4, +3 and +2, S286. The energies and levels of such a charge include that rearrangement. With the passivant: In HSE06's charge +6, +5, +4 and +3 the stack has rebonded well beyond the defect, and an atom over 5 Å away has moved by over 1 Å. Its energy and levels include that rearrangement. ", "HSE06": 0.96, "HISS": 1.29, "TASK": 0.26, "r²SCAN": 0.5}]}, {"quantity": "the level +3/+1 with the passivant, in eV over the valence edge of Al₀.₂₅Ga₀.₇₅N", "methods_and_checks": ["Plane-wave PAW DFT, with waves that fade out about a cutoff of 510 eV and end at 561, the one k-point (¼, ¼, ¼) and 0.01 eV of Gaussian smearing. The meta-GGA r²SCAN and the screened hybrid HSE06 each relaxed all the atoms, at a fixed lattice. The learned potential PET-MAD proposed the forms. Each defect is in its lowest held charge, and a group such as OH is whole unless a note says otherwise. A layer's band edges are calculated apart, in the same functional on a k-mesh, and lined up by the potential at its inner atoms. They are the bulk material's, and lack a thin layer's confinement, though a monolayer's are those of the lone sheet. A crystal's have r²SCAN's shift from spin–orbit coupling, which nothing else has, and a glass's lie in the tails of its bands. Against 10 measured activation energies of H₂'s reaction with dangling bonds and of the H's loss, with zero-point terms, HSE06 was 0.35 eV off on average (16% of their size). That missed our marks, but beat predicting no change between like cases. The others' mean misses were: HISS 0.36 eV (17%), r²SCAN 0.39 eV (18%). At the Si and Ge of a channel, its barriers counted from H₂ in the gas were on average 0.33 eV too low (21%), and its energies to free an H atom 0.48 eV too high (18%). Some of the measured barriers count from H₂ dissolved in the oxide, which could move that first error by 0.1 eV (6%) either way. Those are all in Si, SiGe, SiC or SiO₂, and no other material's, passivant's or step's energy was checked. r²SCAN's anharmonic X–H stretches were on average 2.6% from 12 measured ones, some of them on free surfaces. That failed our check, as it did no better between like cases than predicting no change. Against 10 measured levels of dangling bonds at Si and SiC under SiO₂, HSE06 was 0.58 eV off on average (28% of the gap). That failed our check, as it did no better between like cases than predicting no change. On Si its +1/0 levels were on average 0.31 eV too low (28%), and its 0/−1 levels 0.13 eV too high (12%). On SiC those of a C adatom over a second-layer C, which may not be the measured centre, were 2.01 eV too high (62%). On the hollow site, which was tried afterwards, its +1/0 level was 0.43 eV too low (13%), and its 0/−1 level 0.92 eV too high (28%). Against 46 measured levels of main-group defects in bulk crystals, placed in the middle of such stacks' channels, HSE06 gave a value for 43, and was 0.13 eV off on average (7% of the gap). That missed our marks, but beat predicting no change between like cases. Against 24 measured levels of transition metals placed likewise, HSE06 was 0.18 eV off on average (13% of the gap). That passed our check. Against 9 measured levels in insulators, which are less surely assigned, HSE06 gave a value for 7, and was 0.54 eV off on average (8% of the insulator's calculated gap), mostly too low. That missed our marks, but beat predicting no change between like cases. Against 36 measured valence offsets at insulators, HSE06 was 0.73 eV off on average (36% of their size), mostly too low. That missed our marks, but beat predicting no change between like cases. HSE06's isotropic hyperfine couplings were a median of 22% from 9 measured ones. That missed our marks, but beat predicting no change between like cases. For Al₂O₃ on Al₀.₂₅Ga₀.₇₅N(0001), the HSE06 barrier for holes from Al₀.₂₅Ga₀.₇₅N into amorphous Al₂O₃, at its (0001) face, is 0.77 eV (77%) under the median of 2 laboratories' measurements. For Al₂O₃ on Al₀.₂₅Ga₀.₇₅N(0001), the HSE06 barrier for electrons from Al₀.₂₅Ga₀.₇₅N into amorphous Al₂O₃, at its (0001) face, is 0.64 eV (30%) under one laboratory's measurement. On Al₂O₃ on Al₀.₂₅Ga₀.₇₅N(0001): The disorder of so small a cell leaves a built-in field of about 0.6 V/nm in the film, in HSE06, which shifts its levels with depth. The Al₂O₃ has partly ordered, following the crystal, with its O in five planes, so it is no true glass, though its band edges are taken as the glass's."], "members": [{"member": "2 N in place of 2 O beside it", "note": "Bare: In r²SCAN charge +2 lies 0.18 eV lower, by its relaxation alone, once the defect has moved to a site nearby, which isn't counted here.", "HISS": 0.89, "TASK": -0.24, "r²SCAN": -0.12}, {"member": "H", "note": "In HSE06's charge +3 the passivant has left the vacancy's neighbours, and bonds only to O164. That charge's energies and levels are those of the open vacancy with the passivant beside it. In HSE06's charge +2 the passivant has left the vacancy's neighbours, and bonds only to O164. That charge's energies and levels are those of the open vacancy with the passivant beside it. Bare: In r²SCAN charge +2 lies 0.18 eV lower, by its relaxation alone, once the defect has moved to a site nearby, which isn't counted here. With the passivant: In r²SCAN charge +3 lies 0.15 eV lower, by its relaxation alone, once the defect has moved to a site nearby, which isn't counted here.", "HSE06": 1.41, "HISS": 1.83, "TASK": 0.64, "r²SCAN": 0.67}]}, {"quantity": "the level 0/−1 with the passivant, in eV over the valence edge of Al₀.₂₅Ga₀.₇₅N", "methods_and_checks": ["Plane-wave PAW DFT, with waves that fade out about a cutoff of 510 eV and end at 561, the one k-point (¼, ¼, ¼) and 0.01 eV of Gaussian smearing. The meta-GGA r²SCAN and the screened hybrid HSE06 each relaxed all the atoms, at a fixed lattice. The learned potential PET-MAD proposed the forms. Each defect is in its lowest held charge, and a group such as OH is whole unless a note says otherwise. A layer's band edges are calculated apart, in the same functional on a k-mesh, and lined up by the potential at its inner atoms. They are the bulk material's, and lack a thin layer's confinement, though a monolayer's are those of the lone sheet. A crystal's have r²SCAN's shift from spin–orbit coupling, which nothing else has, and a glass's lie in the tails of its bands. Against 10 measured activation energies of H₂'s reaction with dangling bonds and of the H's loss, with zero-point terms, HSE06 was 0.35 eV off on average (16% of their size). That missed our marks, but beat predicting no change between like cases. The others' mean misses were: HISS 0.36 eV (17%), r²SCAN 0.39 eV (18%). At the Si and Ge of a channel, its barriers counted from H₂ in the gas were on average 0.33 eV too low (21%), and its energies to free an H atom 0.48 eV too high (18%). Some of the measured barriers count from H₂ dissolved in the oxide, which could move that first error by 0.1 eV (6%) either way. Those are all in Si, SiGe, SiC or SiO₂, and no other material's, passivant's or step's energy was checked. r²SCAN's anharmonic X–H stretches were on average 2.6% from 12 measured ones, some of them on free surfaces. That failed our check, as it did no better between like cases than predicting no change. Against 10 measured levels of dangling bonds at Si and SiC under SiO₂, HSE06 was 0.58 eV off on average (28% of the gap). That failed our check, as it did no better between like cases than predicting no change. On Si its +1/0 levels were on average 0.31 eV too low (28%), and its 0/−1 levels 0.13 eV too high (12%). On SiC those of a C adatom over a second-layer C, which may not be the measured centre, were 2.01 eV too high (62%). On the hollow site, which was tried afterwards, its +1/0 level was 0.43 eV too low (13%), and its 0/−1 level 0.92 eV too high (28%). Against 46 measured levels of main-group defects in bulk crystals, placed in the middle of such stacks' channels, HSE06 gave a value for 43, and was 0.13 eV off on average (7% of the gap). That missed our marks, but beat predicting no change between like cases. Against 24 measured levels of transition metals placed likewise, HSE06 was 0.18 eV off on average (13% of the gap). That passed our check. Against 9 measured levels in insulators, which are less surely assigned, HSE06 gave a value for 7, and was 0.54 eV off on average (8% of the insulator's calculated gap), mostly too low. That missed our marks, but beat predicting no change between like cases. Against 36 measured valence offsets at insulators, HSE06 was 0.73 eV off on average (36% of their size), mostly too low. That missed our marks, but beat predicting no change between like cases. HSE06's isotropic hyperfine couplings were a median of 22% from 9 measured ones. That missed our marks, but beat predicting no change between like cases. For Al₂O₃ on Al₀.₂₅Ga₀.₇₅N(0001), the HSE06 barrier for holes from Al₀.₂₅Ga₀.₇₅N into amorphous Al₂O₃, at its (0001) face, is 0.77 eV (77%) under the median of 2 laboratories' measurements. For Al₂O₃ on Al₀.₂₅Ga₀.₇₅N(0001), the HSE06 barrier for electrons from Al₀.₂₅Ga₀.₇₅N into amorphous Al₂O₃, at its (0001) face, is 0.64 eV (30%) under one laboratory's measurement. On Al₂O₃ on Al₀.₂₅Ga₀.₇₅N(0001): The disorder of so small a cell leaves a built-in field of about 0.6 V/nm in the film, in HSE06, which shifts its levels with depth. The Al₂O₃ has partly ordered, following the crystal, with its O in five planes, so it is no true glass, though its band edges are taken as the glass's."], "members": [{"member": "2 N in place of 2 O beside it", "note": "In HSE06 these two charges are never the lowest together. Bare: In r²SCAN charge +2 lies 0.18 eV lower, by its relaxation alone, once the defect has moved to a site nearby, which isn't counted here.", "HSE06": 3.57, "HISS": 3.94, "TASK": 3.21, "r²SCAN": 2.93}, {"member": "N", "note": "Bare: In r²SCAN charge +2 lies 0.22 eV lower, by its relaxation alone, once the defect has moved to a site nearby, which isn't counted here. With the passivant: In HSE06 the search found a lower electronic state for charge +3, whose energy is given without a relaxation of its own. With the passivant: In r²SCAN the search found a lower electronic state for charge +3, whose energy is given without a relaxation of its own. With the passivant: In HSE06 these atoms have left their sites in the clean stack, by up to 1.6 Å: in charge +5 and +4, O185. The energies and levels of such a charge include that rearrangement. With the passivant: In HSE06's charge +5 and +4 the stack has rebonded well beyond the defect, and an atom over 5 Å away has moved by over 1 Å. Its energy and levels include that rearrangement. With the passivant: In HSE06's charge +5 and +4 three anions have bonded to each other as N–N–O, with the added N between the nitride's own N132 and O232. So those energies and levels include oxidising an N of the nitride, and neither is nitrite.", "HSE06": 2.46, "HISS": 3.01, "TASK": 1.89, "r²SCAN": 1.92}], "agreement": {"margin": 0.05, "HISS against HSE06": {"on_each_member's_sign": {"agree": 2, "disagree": 0}, "on_each_pair's_order": {"agree": 1, "disagree": 0}, "mean_difference": 0.46, "mean_absolute_difference_as_percent_of_the_mean_size": 15.3, "mean_absolute_difference_in_changes_between_members_as_percent_of_their_mean_size": 16.2}, "TASK against HSE06": {"on_each_member's_sign": {"agree": 2, "disagree": 0}, "on_each_pair's_order": {"agree": 1, "disagree": 0}, "mean_difference": -0.465, "mean_absolute_difference_as_percent_of_the_mean_size": 15.4, "mean_absolute_difference_in_changes_between_members_as_percent_of_their_mean_size": 18.9}, "r²SCAN against HSE06": {"on_each_member's_sign": {"agree": 2, "disagree": 0}, "on_each_pair's_order": {"agree": 1, "disagree": 0}, "mean_difference": -0.59, "mean_absolute_difference_as_percent_of_the_mean_size": 19.6, "mean_absolute_difference_in_changes_between_members_as_percent_of_their_mean_size": 9.0}}}, {"quantity": "the level +5/+4 with the passivant, in eV over the valence edge of Al₀.₂₅Ga₀.₇₅N", "methods_and_checks": ["Plane-wave PAW DFT, with waves that fade out about a cutoff of 510 eV and end at 561, the one k-point (¼, ¼, ¼) and 0.01 eV of Gaussian smearing. The meta-GGA r²SCAN and the screened hybrid HSE06 each relaxed all the atoms, at a fixed lattice. The learned potential PET-MAD proposed the forms. Each defect is in its lowest held charge, and a group such as OH is whole unless a note says otherwise. A layer's band edges are calculated apart, in the same functional on a k-mesh, and lined up by the potential at its inner atoms. They are the bulk material's, and lack a thin layer's confinement, though a monolayer's are those of the lone sheet. A crystal's have r²SCAN's shift from spin–orbit coupling, which nothing else has, and a glass's lie in the tails of its bands. Against 10 measured activation energies of H₂'s reaction with dangling bonds and of the H's loss, with zero-point terms, HSE06 was 0.35 eV off on average (16% of their size). That missed our marks, but beat predicting no change between like cases. The others' mean misses were: HISS 0.36 eV (17%), r²SCAN 0.39 eV (18%). At the Si and Ge of a channel, its barriers counted from H₂ in the gas were on average 0.33 eV too low (21%), and its energies to free an H atom 0.48 eV too high (18%). Some of the measured barriers count from H₂ dissolved in the oxide, which could move that first error by 0.1 eV (6%) either way. Those are all in Si, SiGe, SiC or SiO₂, and no other material's, passivant's or step's energy was checked. r²SCAN's anharmonic X–H stretches were on average 2.6% from 12 measured ones, some of them on free surfaces. That failed our check, as it did no better between like cases than predicting no change. Against 10 measured levels of dangling bonds at Si and SiC under SiO₂, HSE06 was 0.58 eV off on average (28% of the gap). That failed our check, as it did no better between like cases than predicting no change. On Si its +1/0 levels were on average 0.31 eV too low (28%), and its 0/−1 levels 0.13 eV too high (12%). On SiC those of a C adatom over a second-layer C, which may not be the measured centre, were 2.01 eV too high (62%). On the hollow site, which was tried afterwards, its +1/0 level was 0.43 eV too low (13%), and its 0/−1 level 0.92 eV too high (28%). Against 46 measured levels of main-group defects in bulk crystals, placed in the middle of such stacks' channels, HSE06 gave a value for 43, and was 0.13 eV off on average (7% of the gap). That missed our marks, but beat predicting no change between like cases. Against 24 measured levels of transition metals placed likewise, HSE06 was 0.18 eV off on average (13% of the gap). That passed our check. Against 9 measured levels in insulators, which are less surely assigned, HSE06 gave a value for 7, and was 0.54 eV off on average (8% of the insulator's calculated gap), mostly too low. That missed our marks, but beat predicting no change between like cases. Against 36 measured valence offsets at insulators, HSE06 was 0.73 eV off on average (36% of their size), mostly too low. That missed our marks, but beat predicting no change between like cases. HSE06's isotropic hyperfine couplings were a median of 22% from 9 measured ones. That missed our marks, but beat predicting no change between like cases. For Al₂O₃ on Al₀.₂₅Ga₀.₇₅N(0001), the HSE06 barrier for holes from Al₀.₂₅Ga₀.₇₅N into amorphous Al₂O₃, at its (0001) face, is 0.77 eV (77%) under the median of 2 laboratories' measurements. For Al₂O₃ on Al₀.₂₅Ga₀.₇₅N(0001), the HSE06 barrier for electrons from Al₀.₂₅Ga₀.₇₅N into amorphous Al₂O₃, at its (0001) face, is 0.64 eV (30%) under one laboratory's measurement. On Al₂O₃ on Al₀.₂₅Ga₀.₇₅N(0001): The disorder of so small a cell leaves a built-in field of about 0.6 V/nm in the film, in HSE06, which shifts its levels with depth. The Al₂O₃ has partly ordered, following the crystal, with its O in five planes, so it is no true glass, though its band edges are taken as the glass's."], "members": [{"member": "N", "note": "Bare: In r²SCAN charge +2 lies 0.22 eV lower, by its relaxation alone, once the defect has moved to a site nearby, which isn't counted here. With the passivant: In HSE06 the search found a lower electronic state for charge +3, whose energy is given without a relaxation of its own. With the passivant: In r²SCAN the search found a lower electronic state for charge +3, whose energy is given without a relaxation of its own. With the passivant: In HSE06 these atoms have left their sites in the clean stack, by up to 1.6 Å: in charge +5 and +4, O185. The energies and levels of such a charge include that rearrangement. With the passivant: In HSE06's charge +5 and +4 the stack has rebonded well beyond the defect, and an atom over 5 Å away has moved by over 1 Å. Its energy and levels include that rearrangement. With the passivant: In HSE06's charge +5 and +4 three anions have bonded to each other as N–N–O, with the added N between the nitride's own N132 and O232. So those energies and levels include oxidising an N of the nitride, and neither is nitrite.", "HSE06": -0.43, "HISS": -0.2, "TASK": -0.86, "r²SCAN": -0.87}, {"member": "S", "note": "In HSE06 these two charges are never the lowest together. In HSE06's charge +6 the passivant has left the vacancy's neighbours, and bonds only to O164, O246 and O160. That charge's energies and levels are those of the open vacancy with the passivant beside it. In HSE06's charge +5 the passivant has left the vacancy's neighbours, and bonds only to O164 and O246. That charge's energies and levels are those of the open vacancy with the passivant beside it. Bare: In r²SCAN charge +2 lies 0.22 eV lower, by its relaxation alone, once the defect has moved to a site nearby, which isn't counted here. With the passivant: In HSE06 these atoms have left their sites in the clean stack, by up to 1.7 Å: in charge +4, +3 and +2, S286. The energies and levels of such a charge include that rearrangement. With the passivant: In HSE06's charge +6, +5, +4 and +3 the stack has rebonded well beyond the defect, and an atom over 5 Å away has moved by over 1 Å. Its energy and levels include that rearrangement. "}]}]}